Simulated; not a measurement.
{"formula": "Al2SbAs", "space_group": "P-4m2", "property": "a dopant's or impurity's charge states, levels and formation energy", "of": {"defect": "interstitial F"}, "series": ["Guests between the atoms in Al2SbAs (P-4m2)", "F between the atoms in different crystals"], "results": {"r²SCAN+rVV10": {"method": {"name": "r²SCAN+rVV10 supercell at one k-point, searched from several starting structures in PBEsol, corrected for its size, and set against HSE06's band edges, with the energies of the states that are stable or nearly so from a larger supercell of 96 atoms at four k-points", "program": "VASP 6.6.1 for the supercells and the alignment of the band edges, and our DFT code for the host's permittivities, gap in HSE06 and competing phases, with our own scripts for the search, the relaxations and the size correction", "known_error": "As it's run here, against 10 measured levels of interstitials (all in Si or Ge), this method was 0.08 eV off on average, or 7% of the gap (18% at worst), where guessing mid-gap is 27% off. Any that it didn't find in the gap (2) count as at its edge. That passed our mark. The tests of the method as it's run here weren't blind: the calculation, and our rules for which values count, were refined after results on those cases had been seen, though nothing was fitted to them. Formation energies were checked only for 8 interstitial 3d metals in Si, and were 0.43 eV (16%) from measured ones on average, and mostly too low.", "formation_energies": "They are VASP's, all raised by 0.07 eV, which is our DFT code's difference from it on single points at a charge of −1, each with its own elements. That is because VASP's PAW files here are lighter."}, "values": {"host_band_gap_in_HSE06_eV": 1.33, "stable_charges": null, "transition_levels": [{"charges": "0/-1", "above_valence_band_eV": null, "below_conduction_band_eV": null}], "formation_energy_with_fermi_level_at_valence_band_top_eV": {"+1": 2.06, "0": null, "-1": 2.33}, "formation_energy_with_fermi_level_in_mid_gap_eV": null, "growth_for_these_energies": {"favours_the_defect": "most", "chemical_potentials_from_elements_at_0_K_eV": {"F": -5.06}, "in_equilibrium_with": ["the phases into which the crystal would decompose, in its place", "elemental Sb", "solid AlSb from the Materials Project", "solid AlF₃ from the Materials Project"]}, "unpaired_electrons": {"0": 1, "-1": 0}}, "bader_charges": {"method": "Bader's partition of r²SCAN+rVV10's density in our DFT code, on VASP's structures and spins, in units of e. They are usually much smaller than formal charges.", "by_the_cell's_charge": {"0": {"guest": -1.01, "nearest_neighbours": [{"element": "Al", "count": 2, "mean_charge": 2.05, "in_the_perfect_crystal": 1.99}]}, "−1": {"nearest_neighbours": [{"element": "Al", "count": 3, "mean_charge": 2.07, "in_the_perfect_crystal": 1.99}]}}}, "second_code": {"method": "Our DFT code repeated the stable states in r²SCAN+rVV10 as single points on VASP's structures and spins, with its own PAW files and its own energies of the elements. It then searched each for a lower electronic state, with the spin free and the atoms held. The structures, the band edges, any change in a larger supercell and any hydrogen-like estimate are taken from the first calculation, so those aren't checked.", "search_by_charge": {"0": "It found no state more than 0.05 eV lower.", "−1": "It found no state more than 0.05 eV lower."}}}, "HSE06": {"method": {"name": "HSE06 supercell at one k-point, with the atoms relaxed from where r²SCAN+rVV10 left them after a search in PBEsol, and corrected for its size, with r²SCAN+rVV10's changes of energy in a larger supercell of 96 atoms at four k-points", "program": "Our DFT code, after the semilocal runs in VASP 6.6.1, with our own scripts for the search, the relaxations and the size correction", "known_error": "As it's run here, against 9 measured levels of interstitials (all in Si or Ge), this method was 0.13 eV off on average, or 12% of the gap (28% at worst), where guessing mid-gap is 26% off. Any that it didn't find in the gap (2) count as at its edge. That missed our pass mark, since it lacked over a fifth of the levels. It gave no value for 1 more. The tests of the method as it's run here weren't blind: the calculation, and our rules for which values count, were refined after results on those cases had been seen, though nothing was fitted to them."}, "values": {"host_band_gap_eV": 1.34, "stable_charges": null, "transition_levels": [{"charges": "+1/0", "above_valence_band_eV": null, "below_conduction_band_eV": null}, {"charges": "0/-1", "above_valence_band_eV": null, "below_conduction_band_eV": null}]}, "second_code": {"method": "For a random sample, VASP repeated this study in HSE06 with its own PAW files, from the same structures of r²SCAN's, which it relaxed. It shares the host's gap, the step from the supercell's k-point to the valence-band top, the permittivity and r²SCAN's changes in a larger supercell. It tried only the spins that r²SCAN had, and made no search for a lower state."}}, "DD-RSH-CAM": {"method": {"name": "DD-RSH-CAM supercell at one k-point, with the atoms relaxed from where r²SCAN+rVV10 left them after a search in PBEsol, and corrected for its size, with r²SCAN+rVV10's changes of energy in a larger supercell of 96 atoms at four k-points", "program": "Our DFT code, after the semilocal runs in VASP 6.6.1, with our own scripts for the search, the relaxations and the size correction", "known_error": "As it's run here, against 9 measured levels of interstitials (all in Si or Ge), this method was 0.23 eV off on average, or 20% of the gap (54% at worst), and mostly too high, where guessing mid-gap is 26% off. Any that it didn't find in the gap (2) count as at its edge. That missed our pass mark, since it lacked over a fifth of the levels. It gave no value for 1 more. The tests of the method as it's run here weren't blind: the calculation, and our rules for which values count, were refined after results on those cases had been seen, though nothing was fitted to them."}, "values": {"host_band_gap_eV": 1.42, "stable_charges": null, "transition_levels": [{"charges": "+1/0", "above_valence_band_eV": null, "below_conduction_band_eV": null}, {"charges": "0/-1", "above_valence_band_eV": null, "below_conduction_band_eV": null}]}, "second_code": {"method": "For a random sample, VASP repeated this study in DD-RSH-CAM with its own PAW files, from the same structures of r²SCAN's, which it relaxed. It shares the host's gap, the step from the supercell's k-point to the valence-band top, the permittivity and r²SCAN's changes in a larger supercell. It tried only the spins that r²SCAN had, and made no search for a lower state.", "differences": "The charges that come out stable in the supercell, before any doubt of them, are +1, 0, −1 in our DFT code, but +1, −1 in VASP."}}}, "explaining_quantities": {"about": "These are for the first supercell, and the charges that came out stable, except those whose energy is only an estimate. Each functional relaxes from the last one's structure, and stops once it's predicted to gain under 8 meV more (16 in r²SCAN, after its first step), so distances may be a few hundredths of an Å off its own minimum, or still the last one's. One k-point can split bonds that should be equal, by as much as 6% for a soft centre in a narrow gap, and so a splitting of that size doesn't show a real distortion. A guest's move off its site may be false too. Orbitals are Kohn–Sham ones at the supercell's one k-point, which misses the band edges, and count from that functional's own valence-band top with no correction for the cell's charge, so they aren't transition levels. The nearest atoms needn't all be bonded.", "host_band_edges_on_r²SCAN+rVV10's_structure_with_the_mean_potentials_aligned": {"r²SCAN+rVV10": {"valence_band_top_eV": 0.0, "conduction_band_bottom_eV": 1.02}, "HSE06": {"valence_band_top_eV": -0.25, "conduction_band_bottom_eV": 1.08}}, "host_static_permittivity_in_r²SCAN_principal_values": [11.1, 11.1, 11.2], "r²SCAN+rVV10": {"moments_and_shares": "within VASP's atomic spheres", "by_charge": {"0": {"is_settled": false, "nearest_atoms_Å": {"Al": [1.97, 1.97, 2.42, 2.8]}, "largest_move_of_a_host_atom_Å": 0.41, "the_cell's_moment_μB": 1, "moment_on_the_guest_μB": 0.0, "highest_filled_orbital": {"eV": -0.24, "percent_on_the_guest": 1}, "lowest_empty_orbital": {"eV": 0.15, "percent_on_the_guest": 1}}, "-1": {"is_settled": false, "no_atom_moved_in_this_functional": true, "nearest_atoms_Å": {"Al": [1.94, 2.24, 2.34, 2.72]}, "largest_move_of_a_host_atom_Å": 0.36, "the_cell's_moment_μB": 0, "highest_filled_orbital": {"eV": -0.18, "percent_on_the_guest": 1}, "lowest_empty_orbital": {"eV": 1.57, "percent_on_the_guest": 0}}}}, "HSE06": {"moments_and_shares": "Hirshfeld's and Voronoi's, in our DFT code", "by_charge": {"+1": {"is_settled": false, "nearest_atoms_Å": {"Al": [1.75, 3.25], "Sb": [2.18, 3.05]}, "the_cell's_moment_μB": 0, "highest_filled_orbital": {"eV": -0.41, "percent_on_the_guest": 0}, "lowest_empty_orbital": {"eV": 1.6, "percent_on_the_guest": 6}}, "0": {"is_settled": false, "nearest_atoms_Å": {"Al": [1.97, 1.97, 2.44, 2.8]}, "largest_move_of_a_host_atom_Å": 0.41, "the_cell's_moment_μB": 1, "moment_on_the_guest_μB": 0.01, "highest_filled_orbital": {"eV": -0.25, "percent_on_the_guest": 1}, "lowest_empty_orbital": {"eV": 0.42, "percent_on_the_guest": 1}}, "-1": {"is_settled": false, "nearest_atoms_Å": {"Al": [1.94, 2.25, 2.35, 2.73]}, "largest_move_of_a_host_atom_Å": 0.37, "the_cell's_moment_μB": 0, "highest_filled_orbital": {"percent_on_the_guest": 1}, "lowest_empty_orbital": {"eV": 1.92, "percent_on_the_guest": 1}}}}, "DD-RSH-CAM": {"moments_and_shares": "Hirshfeld's and Voronoi's, in our DFT code", "by_charge": {"+1": {"is_settled": false, "nearest_atoms_Å": {"Al": [1.74, 3.25], "Sb": [2.17, 3.05]}, "the_cell's_moment_μB": 0, "highest_filled_orbital": {"eV": -0.41, "percent_on_the_guest": 0}, "lowest_empty_orbital": {"eV": 1.68, "percent_on_the_guest": 5}}, "0": {"is_settled": false, "nearest_atoms_Å": {"Al": [1.85, 1.86, 2.58, 2.81]}, "largest_move_of_a_host_atom_Å": 0.51, "the_cell's_moment_μB": 1, "moment_on_the_guest_μB": 0.01, "highest_filled_orbital": {"eV": -0.2, "percent_on_the_guest": 0}, "lowest_empty_orbital": {"eV": 0.62, "percent_on_the_guest": 1}}, "-1": {"is_settled": false, "nearest_atoms_Å": {"Al": [1.93, 2.24, 2.35, 2.73]}, "largest_move_of_a_host_atom_Å": 0.37, "the_cell's_moment_μB": 0, "highest_filled_orbital": {"percent_on_the_guest": 1}, "lowest_empty_orbital": {"eV": 1.98, "percent_on_the_guest": 1}}}}}, "structure": {"host": {"relaxed_in": "r²SCAN+rVV10", "relaxed_by": "our DFT code", "cell": {"a": 4.179, "c": 5.918}, "sites": [["Al", "2g", 0, 0.5, 0.2691], ["Sb", "1a", 0, 0, 0], ["As", "1c", 0.5, 0.5, 0.5]], "starting_structure": "an ordered model of a disordered alloy, made by putting other elements into a structure from the Materials Project or the Crystallography Open Database and relaxing it with the learned potential PET-OMat"}, "defect_in_r²SCAN+rVV10": {"supercell_vectors_Å": [[-4.179, -8.358, -5.918], [4.179, -8.358, 5.918], [-8.358, 4.179, 5.918]], "the_16_nearest_atoms_from_the_guest_by_charge_Å": {"0, not settled": [["Al", -0.12, 1.74, -0.91], ["Al", -0.12, -1.74, -0.92], ["Al", 1.86, 0.02, 1.54], ["Al", -2.28, 0.0, 1.63], ["As", 2.03, -2.14, 0.28], ["As", 2.03, 2.16, 0.28], ["Sb", -0.16, 0.01, -3.0], ["As", -2.29, -2.09, 0.26], ["As", -2.3, 2.09, 0.26], ["Sb", -0.17, 0.02, 3.22], ["Al", 4.05, -2.1, -1.12], ["Al", 4.05, 2.11, -1.14], ["Sb", -0.16, -3.98, -2.67], ["Sb", -0.15, 3.98, -2.68], ["Sb", 4.01, 0.0, -2.71], ["Al", 2.01, -0.01, -4.43]], "-1, not settled": [["Al", 1.53, 0.02, 1.19], ["Al", -0.21, -1.88, -1.21], ["Al", -0.22, 1.97, -1.24], ["Al", -2.33, 0.01, 1.41], ["As", 1.92, -2.18, 0.06], ["As", 1.9, 2.22, 0.05], ["Sb", -0.29, 0.03, -3.04], ["Sb", -0.3, 0.03, 3.1], ["As", -2.36, -2.08, 0.05], ["As", -2.37, 2.11, 0.05], ["Al", 3.95, -2.1, -1.33], ["Al", 3.94, 2.13, -1.33], ["Sb", 3.71, 0.04, 2.89], ["Al", 1.85, -4.23, 1.41], ["Sb", 3.89, 0.02, -2.9], ["Al", 1.85, 4.27, 1.42]]}}}, "notes": {"on all the methods": ["Charges from +1 to −1 were calculated, in a supercell of 48 atoms whose images lie 11.1 Å apart. There, at one mean-value k-point, away from Γ, VASP relaxed 95 defect structures with PBEsol, and then, with r²SCAN+rVV10, the best at each charge that the defect held. A relaxation stops, often at its first step in the second functional, once it is predicted to gain under 4 meV more in the first or 8 meV in the second (16 after its first step), and that gain is counted. One that runs out of steps may have up to 50 meV left. The size correction (after Kumagai and Oba) uses a static permittivity of 11.1 to 11.2 by axis. Of the structures in PBEsol, 72 began from random places, at charges of +1, 0 and −1, and four of these came to no usable end. An earlier best structure at each such charge was also relaxed further in PBEsol, towards a tolerance of 0.2 meV. Where PBEsol left other forms near the best there, the lowest few were relaxed in r²SCAN+rVV10 too. Last, two in PBEsol began from the best structure of a nearby charge. That stage, with its finds carried to nearby charges, lowered the first supercell's own state by 0.48 eV at +1. Since the first supercell's size can decide between close structures, five more of them, at charges of +1 and −1, were relaxed in r²SCAN+rVV10 in a larger one too. No clearly lower state came of that.", "Only its likeliest places and some random ones were calculated, so a lower one may have been missed.", "A guest that takes a host atom's site, and leaves that atom between the others, can count as this defect too, but the search often misses such forms. The values aren't compared with those of the two as separate defects, which may cost less.", "Only the nearest neighbours are listed, so longer bonds may be left out.", "Every value leaves out spin–orbit coupling, which in r²SCAN+rVV10 narrows the host's gap by 0.17 eV (17%).", "The host was relaxed with its symmetry kept. On a coarser k-mesh that both codes took, VASP's gap with the supercell's PAW files differs from our DFT code's in HSE06 by +0.025 eV (+1.9%), and in DD-RSH-CAM by +0.101 eV (+7.2%). The conduction-band bottom is set by our DFT code's gap, so depths below it from VASP's cells would change by as much against VASP's own.", "DD-RSH-CAM's share of exact exchange comes from the electronic permittivity in r²SCAN, and wasn't made self-consistent. Fitted to the screening in the random-phase approximation on r²SCAN's bands, its inverse range is 1.17 Å⁻¹.", "The search can still miss a lower structure. In 91 settled defects of a random sample, twelve further random starting structures at each charge that they held lowered the least energy at some Fermi level by over 0.1 eV in 11, in r²SCAN's first supercell. The median of those falls was 0.4 eV (17% of the gap), and the largest 1.9 eV. Counting unstable charges too, 27 of 424 states fell by over 0.1 eV. This record's search had one more round than was tested there, and how often that still misses a structure wasn't measured.", "At a charge of +1, the search's last stage replaced its earlier state, for a gain of under 0.5 eV. That earlier state could still be the lower in a larger supercell or a hybrid.", "To scale any error here, 0.1 eV is 7.5% of this crystal's gap in HSE06. The tests and other runs of ours that the methods' notes cite mostly used earlier builds of the programs."], "on r²SCAN+rVV10": ["Aligned by the mean electrostatic potential, HSE06's valence-band top lies 0.25 eV below r²SCAN+rVV10's, and its conduction-band bottom 0.06 eV above r²SCAN+rVV10's, whose gap is 1.02 eV with the supercell's settings. Unless it is said below, a deep level stays put while those edges move, so its depth changes by that edge's shift.", "With r²SCAN+rVV10, VASP also relaxed the states that are stable or nearly so in a larger supercell, of 96 atoms whose images lie 14.5 Å apart, and corrected them likewise. That changed their energies by +0.16 eV at +1 and 0.00 eV at −1. In that cell they and the perfect crystal were last relaxed with four k-points in place of one, which by itself changed their energies by up to 0.02 eV. One more state was run in that cell, but at a charge of 0, a carrier that was held in the first cell didn't stay localised there by our test, which can be too strict, so its energy is less sure. The results include those changes, while the structures and the relaxation that follows a capture are the first cell's. Any other charge takes the change of the nearest one that was repeated. Counting from the valence-band top, the first cell alone gave (+1/0) at 0.04 eV; (0/−1) at 0.39 eV. Not all of that is settled.", "It isn't known whether the defect can turn positive.", "At a charge of −1, it has 3 Al at 1.94 to 2.34 Å. At a charge of 0, with one unpaired electron and 67% of the atoms' spin on three Sb, it has 2 Al at 1.97 Å.", "At a charge of +1 it or the atoms near it can rearrange, but the best such structure that was found misses being stable by 0.04 eV where it comes nearest: it has 1 Al at 1.76 Å, and one Sb atom has moved 0.8 Å away from it.", "These energies put the crystal 37 meV per atom above its competing phases of other formulas, so it is taken as level with them, which narrows the chemical potentials' range or fixes them. From its element at 0 K, whatever else that would form, it costs 5.06 eV less.", "The following capture's numbers are only for information, and aren't settled, since the energy of one of its two charges isn't. At a charge of 0 the defect can capture an electron from the conduction-band bottom, which frees 1.02 eV. The atoms then move, by 4.3 amu^½ Å in mass-weighted distance, and give 0.21 eV to phonons, so the emission peaks at 0.81 eV. Of that relaxation, 0.03 eV is the correction for the cell's size, mostly for the ions' polarisation beyond it. The motion and its forces are only those within the cell. By the forces that set off that motion, the phonons' mean energy is 34 meV, and so the Huang–Rhys factor is 6.2. That makes the band 0.20 eV wide at half its height in the cold, and 0.26 eV at 300 K. The two states' parabolas cross 0.77 eV up, which is the classical barrier to capture without light. Any error in HSE06's gap passes into these energies.", "At a charge of 0 the larger supercell gave no usable energy for its lowest state, so that charge's energy and levels aren't settled. That charge may be the lowest in mid-gap, so the energy there isn't settled.", "These numbers aren't settled, and are only for information. The charges that came out stable are 0 and −1. With the Fermi level at the valence-band top, the formation energy came out at 2.02 eV at a charge of 0. Counted from the valence-band top, the runs put the level (0/−1) at 0.31 eV. In mid-gap the formation energy came out at 1.66 eV.", "F₂ is taken as no richer than at 1000 K and 1 bar, and all else is at 0 K.", "The chemical potentials rest on energies at 0 K in r²SCAN+rVV10, by our DFT code, of the elements, the host and any competing phases, each relaxed within its symmetry and searched for lower magnetic states in small cells. Those phases were picked from lists of known and predicted crystals by earlier calculations and learned potentials' estimates, so one may have been missed. Unmeasured cells that seem to be only the host with a little of the guest weren't counted."], "on HSE06": ["Our DFT code then relaxed the perfect cell and three of the defect's structures in HSE06, on the same lattice but without dispersion forces. The perfect cell's atoms moved by up to 0.01 Å, which gained 0.01 eV, and the defect's structures were given the same moves beforehand. The valence-band top and the gap of 1.34 eV are HSE06's by our DFT code for the crystal's own cell, whose atoms were relaxed likewise, but on a k-mesh and with its symmetry kept. That widened the gap by 0.01 eV.", "The study in r²SCAN has these doubts. At a charge of 0 the larger supercell gave no usable energy for its lowest state, so that charge's energy and levels aren't settled. That charge may be the lowest in mid-gap, so the energy there isn't settled. The hybrid started only from its structures, so a level beside a charge of 0 isn't settled here either.", "At each structure's end our DFT code searched for a lower electronic state, with the net spin free. The atoms were held in that search, so it can miss a state that is lower only once they have moved. For the states that count it found none more than 0.03 eV lower.", "With r²SCAN+rVV10, VASP also relaxed the states that are stable or nearly so in a larger supercell, of 96 atoms whose images lie 14.5 Å apart, and corrected them likewise. That changed their energies by +0.16 eV at +1 and 0.00 eV at −1. In that cell they and the perfect crystal were last relaxed with four k-points in place of one, which by itself changed their energies by up to 0.02 eV. One more state was run in that cell, but at a charge of 0, a carrier that was held in the first cell didn't stay localised there by our test, which can be too strict, so its energy is less sure. HSE06 wasn't run in that cell, and its energies at those charges are given the same changes. Any other charge takes the change of the nearest one that was repeated.", "As the Fermi level rises through the gap, the defect's charge seems to go from +1 to 0, then −1. (+1/0) isn't settled, and came out 0.09 eV above the valence-band top and 1.25 eV below the conduction-band bottom. (0/−1) isn't settled, and came out 0.18 eV above the valence-band top and 1.16 eV below the conduction-band bottom.", "Counting from the valence-band top, the study from r²SCAN+rVV10's energies, in HSE06's gap of 1.33 eV on r²SCAN's structure, has (0/−1) at 0.31 eV. Not all of that study's levels are settled.", "At a charge of −1, it has 3 Al at 1.94 to 2.35 Å. At a charge of 0, with one unpaired electron and 60% of the atoms' spin on three Sb, it has 2 Al at 1.97 Å. At a charge of +1, it has 1 Al at 1.75 Å, and one Sb atom has moved 0.8 Å away from it.", "The defect's own relaxation in HSE06 gained 0.01 eV at +1, 0.01 eV at 0 and 0.01 eV at −1.", "The following capture's numbers are only for information, and aren't settled, since its level isn't. At a charge of 0 the defect can capture an electron from the conduction-band bottom, which frees 1.16 eV. The atoms then move, by 4.3 amu^½ Å in mass-weighted distance, and give 0.22 eV to phonons, so the emission peaks at 0.94 eV. Of that relaxation, 0.03 eV is the correction for the cell's size, mostly for the ions' polarisation beyond it. The motion and its forces are only those within the cell. By the forces that set off that motion, the phonons' mean energy is 35 meV, and so the Huang–Rhys factor is 6.4. That makes the band 0.21 eV wide at half its height in the cold, and 0.27 eV at 300 K. The two states' parabolas cross 0.99 eV up, which is the classical barrier to capture without light. Any error in HSE06's gap passes into these energies."], "on DD-RSH-CAM": ["Our DFT code then relaxed the perfect cell and three of the defect's structures in DD-RSH-CAM, on the same lattice but without dispersion forces. The perfect cell's atoms moved by up to 0.01 Å, which gained 0.01 eV, and the defect's structures were given the same moves beforehand. The valence-band top and the gap of 1.42 eV are DD-RSH-CAM's by our DFT code for the crystal's own cell, whose atoms were relaxed likewise, but on a k-mesh and with its symmetry kept. That widened the gap by 0.01 eV. DD-RSH-CAM's share of exact exchange falls from 100% at short range to 11% at long range, which is the inverse of the crystal's electronic permittivity, and is half way between at 0.4 Å.", "The study in r²SCAN has these doubts. At a charge of 0 the larger supercell gave no usable energy for its lowest state, so that charge's energy and levels aren't settled. That charge may be the lowest in mid-gap, so the energy there isn't settled. The hybrid started only from its structures, so a level beside a charge of 0 isn't settled here either.", "At each structure's end our DFT code searched for a lower electronic state, with the net spin free. The atoms were held in that search, so it can miss a state that is lower only once they have moved. For the states that count it found none more than 0.03 eV lower.", "With r²SCAN+rVV10, VASP also relaxed the states that are stable or nearly so in a larger supercell, of 96 atoms whose images lie 14.5 Å apart, and corrected them likewise. That changed their energies by +0.16 eV at +1 and 0.00 eV at −1. In that cell they and the perfect crystal were last relaxed with four k-points in place of one, which by itself changed their energies by up to 0.02 eV. One more state was run in that cell, but at a charge of 0, a carrier that was held in the first cell didn't stay localised there by our test, which can be too strict, so its energy is less sure. DD-RSH-CAM wasn't run in that cell, and its energies at those charges are given the same changes. Any other charge takes the change of the nearest one that was repeated.", "As the Fermi level rises through the gap, the defect's charge seems to go from +1 to 0, then −1. (+1/0) isn't settled, and came out 0.09 eV above the valence-band top and 1.33 eV below the conduction-band bottom. (0/−1) isn't settled, and came out 0.33 eV above the valence-band top and 1.09 eV below the conduction-band bottom.", "Counting from the valence-band top, the study from r²SCAN+rVV10's energies, in HSE06's gap of 1.3 eV, has (0/−1) at 0.31 eV. That puts (0/−1) 1.02 eV below HSE06's conduction-band bottom. Not all of that study's levels are settled.", "At a charge of −1, it has 3 Al at 1.93 to 2.35 Å. At a charge of 0, with one unpaired electron and 61% of the atoms' spin on three Sb, it has 2 Al at 1.86 Å. At a charge of +1, it has 1 Al at 1.74 Å, and one Sb atom has moved 0.8 Å away from it.", "The defect's own relaxation in DD-RSH-CAM gained 0.03 eV at +1, 0.08 eV at 0 and 0.01 eV at −1.", "The following capture's numbers are only for information, and aren't settled, since its level isn't. At a charge of 0 the defect can capture an electron from the conduction-band bottom, which frees 1.09 eV. The atoms then move, by 5.7 amu^½ Å in mass-weighted distance, and give 0.21 eV to phonons, so the emission peaks at 0.88 eV. By the forces that set off that motion, the phonons' mean energy is 39 meV, and so the Huang–Rhys factor is 5.5. That makes the band 0.22 eV wide at half its height in the cold, and 0.27 eV at 300 K. The two states' parabolas cross 0.90 eV up, which is the classical barrier to capture without light. Any error in DD-RSH-CAM's gap passes into these energies."]}, "run_times": ["HSE06 single point, with a search for lower states, in our DFT code, 2 runs (48 to 49 atoms): 150 to 314 s each on 8 vCPUs (Intel Xeon).", "HSE06 relaxation, with a search for lower states, in our DFT code, 4 runs (48 to 49 atoms): 230 to 1,994 s each on 8 vCPUs (AMD EPYC, Intel Xeon).", "HSE06 band edges of the host in our DFT code, 2 runs (4 atoms): 7 to 11 s each on 16 vCPUs (AMD EPYC).", "HSE06 relaxation of the host's own cell in our DFT code (4 atoms): 9 s on 8 vCPUs (AMD EPYC).", "DD-RSH-CAM single point, with a search for lower states, in our DFT code, 2 runs (48 to 49 atoms): 208 to 508 s each on 8 vCPUs (Intel Xeon).", "DD-RSH-CAM relaxation, with a search for lower states, in our DFT code, 4 runs (48 to 49 atoms): 232 to 2,336 s each on 8 vCPUs (AMD EPYC, Intel Xeon).", "DD-RSH-CAM band edges of the host in our DFT code, 2 runs (4 atoms): 8 to 12 s each on 16 vCPUs (AMD EPYC).", "DD-RSH-CAM relaxation of the host's own cell in our DFT code (4 atoms): 16 s on 8 vCPUs (Intel Xeon).", "HSE06 single point of a reference in our DFT code (2 atoms): 5 s on 8 vCPUs (AMD EPYC).", "r²SCAN+rVV10 single point, with a search for lower states, in our DFT code, 3 runs (48 to 49 atoms): 64 to 121 s each on 8 vCPUs (AMD EPYC, Intel Xeon).", "r²SCAN+rVV10 single point of a reference in our DFT code (2 atoms): 4 s on 8 vCPUs (AMD EPYC).", "G₀W₀ of the host in our DFT code (4 atoms): 20 s on 16 vCPUs (Intel Xeon).", "G₀W₀ of a doped supercell in our DFT code (49 atoms): 68 s on 16 vCPUs (Intel Xeon)."]}